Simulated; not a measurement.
{"formula": "Sr2Au4Al3Ge", "space_group": "P-4m2", "property": "optical response and colour of a metal", "method": {"name": "r²SCAN", "program": "dft", "known_error": "In our tests on 21 metals, its reflectance near 633 nm missed the measured one by 4 percentage points in the median, but by 19 to 28 in copper, TiN and AuAl₂, and in an earlier test by 38 in VN."}, "notes": ["The spectrum is that of independent particles, without local fields or spin–orbit coupling. The free electrons' damping isn't calculated, but taken as 0.1 eV. The transitions between bands are smeared by 0.1 eV, and their lifetimes, which would smooth peaks and dips, are left out.", "A reflectance is a flat surface's at normal incidence, and the colour is that of its mirror reflection in daylight. They and ε are means over polarisations. The film is free-standing and has that mean ε, and the sunlight is AM1.5G. The sphere is far smaller than the wavelength, and a value for a range is a mean over photon energy.", "r²SCAN puts the filled d bands of Au too high, so any transitions from them begin too low, in a true metal by some tenths of an eV.", "The lowest plasmon is taken as the first energy at which ε₁ rises through zero with an ε₂ under 2, or under 5 if that zero is sharp. The strongest peak of energy loss can lie far higher. Over 8 eV ε₁ often grazes zero, so the plasmon can be many eV wide, and another zero could have counted. Its energy hasn't been tested against measurement."], "values": {"unscreened_plasma_energy_of_free_electrons_eV": 4.8, "least_unscreened_plasma_energy_over_polarisations_eV": 1.99, "polarisation_of_plasmon_and_onset": "across c", "lowest_plasmon_eV": 12.03, "interband_onset_eV": null, "reflectance_percent": {"450 nm": 64, "550 nm": 70, "633 nm": 74, "650 nm": 75}, "permittivity_at_633_nm": {"ε1": -16, "ε2": 15}, "interband_ε2": {"0.5 eV": 60, "0.75 eV": 75, "1 eV": 47, "1.25 eV": 35, "1.5 eV": 25, "2 eV": 14, "3 eV": 4.9, "5 eV": 5.5}, "plasmonic_quality_−ε1/ε2_at_633_nm": 1.1, "colour_CIELAB": {"L*": 87, "a*": -1, "b*": 6, "C*": 6}, "sunlight_absorbed_by_an_opaque_piece_percent": 29, "daylight_through_a_10_nm_film_percent": 31, "width_of_hyperbolic_range_eV": 0.0, "absorption_of_a_small_sphere_in_water_um2_per_um3": {"400 to 700 nm": 26, "700 to 1350 nm": 3.6}, "mean_interband_ε2_from_800_to_2500_nm": 48}, "structure": {"cell": {"a": 4.491, "c": 10.548}, "sites": [["Sr", "2g", 0, 0.5, 0.2521], ["Au", "1a", 0, 0, 0], ["Au", "1b", 0.5, 0.5, 0], ["Au", "2g", 0, 0.5, 0.6335], ["Al", "1c", 0.5, 0.5, 0.5], ["Al", "2g", 0, 0.5, 0.8776], ["Ge", "1d", 0, 0, 0.5]], "relaxed_in": "r²SCAN", "starting_structure": "a calculated one from the Alexandria database"}, "ground_state": {"method": "r²SCAN", "program": "dft", "energy_above_hull_meV_per_atom": 55, "magnetic_order": "none"}, "notes_on_the_results": {"notes": ["The free electrons' plasma energy is 4.80 eV (5.7 across c and 2.0 along c). The plasmon is given for light polarised across c, where the crystal conducts best. That polarisation's ε₁ first rises through zero at 4.74 eV, but with an ε₂ of 4.2 that is too damped to count as a plasmon. With such a loss a zero counts only if its width is under a fifth of its energy, and this one's width is more than that energy. The lowest zero that is sharp, or has little loss, is the plasmon at 12.03 eV.", "Up to 8 eV, the mean ε₂ of the transitions between bands has a local peak of 6.0 at 3.8 eV. For light polarised across c, the ε₂ of the transitions between bands is already over 1 at 0.3 eV, the lowest energy that is looked at, so no onset is given. A clear window, in which it stays under 1 just above the plasmon, is looked for only where the plasmon lies under 5 eV.", "At 633 nm, depending on the polarisation, it reflects 76% across c and 70% along c, a contrast of 6 points.", "Between 0.5 and 5 eV, a small sphere of it in water absorbs with its most prominent peak at 4.08 eV, where its cross-section for each volume is 76 μm² per μm³ and ε is −1.8 + 4.1i for the polarisation that absorbs most. The sphere's plasmon needs ε₁ near −3.5 and a small ε₂.", "From 3.15 eV to 4.74 eV, ε₁ is negative for one polarisation and positive for another, and that is the widest of several such stretches. But to count as hyperbolic it has to be larger in size than ε₂ in both, and no such range is 0.05 eV wide. Within that stretch it comes nearest at 3.44 eV, where ε is −3.6 + 4.8i across c and 3.0 + 5.3i along c."]}, "run_times": {"this_property": ["r²SCAN single point with independent-particle optics (10 atoms, 294 k-points, 147-point k-mesh for the optics, 134 bands, k·p interpolation between the k-points): 89 s on 4 vCPUs (AMD EPYC)."]}}